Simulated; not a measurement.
{"formula": "SnRuTe", "space_group": "P2_1/c", "property": "band gap", "method": {"name": "HSE06, without phonons or spin–orbit coupling, but for the values that name the coupling", "program": "dft"}, "notes": ["HSE06's band edges were sought on its k-mesh, at points where the ground state's bands lie at or near their edges, and where its own levels pointed to a narrower gap. So a place that symmetry doesn't fix is usually taken from those bands, and is only rough.", "The change that spin–orbit coupling makes to the gap is from HSE06 made self-consistent with it.", "Coordinates of k are in the reciprocal axes of the conventional cell."], "values": {"band_gap_eV": 0.62, "gap_type": "indirect", "valence_top_at": "near k = (0.4, 0, 0.14)", "conduction_bottom_at": "near k = (0.56, 0, −0.29)", "least_direct_gap_eV": 0.73, "least_direct_gap_at": "near k = (0.58, 0, −0.2)", "band_gap_with_spin_orbit_eV": 0.64, "least_direct_gap_with_spin_orbit_eV": 0.75}, "structure": {"cell": {"a": 6.459, "b": 6.762, "c": 6.815, "beta": 118.01}, "sites": [["Sn", "4e", 0.1508, 0.162, 0.2991], ["Ru", "4e", 0.262, 0.5064, 0.5023], ["Te", "4e", 0.3403, 0.6281, 0.1752]], "relaxed_in": "r²SCAN", "starting_structure": "a calculated one from the Alexandria database"}, "ground_state": {"method": "r²SCAN", "program": "dft", "energy_above_hull_meV_per_atom": 21, "band_gap_eV": 0.27, "band_gap_with_spin_orbit_eV": 0.29, "magnetic_order": "none"}, "notes_on_the_results": {"notes": ["At their nearest, the two edges' k-points lie 0.18 Å⁻¹ apart.", "The coupling changes the ground state's gap, and its direct gaps on average, by so little that the bands are taken not to be inverted by it."], "on_the_method": {"known_error": "In our tests on 13 compounds of Ru, Rh or Os without moments, to which it gave under 2.3 eV, HSE06's gap was always wider than the measured one, by 0.35 eV on average."}}, "run_times": {"this_property": ["HSE06 single point with band energies, 9 runs (12 atoms): from 45 s (3×3×3 k-mesh, bands at 12 k-points) to 77 s (72 k-points, bands at 14 k-points) on 16 vCPUs (AMD EPYC), summing to 8.3 min.", "HSE06 single point, 3 runs (12 atoms): from 39 s (3×3×3 k-mesh) to 2.9 min (72 k-points) on 16 vCPUs (AMD EPYC), summing to 4.3 min.", "HSE06+SOC single point with band energies, 3 runs (12 atoms, 36 k-points): from 3.5 min (bands at 4 k-points) to 4.4 min (bands at 13 k-points) on 32 vCPUs (AMD EPYC), summing to 12 min.", "Together these used 9.7 vCPU-hours."]}}